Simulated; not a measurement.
{"formula": "C10H8CdCl2N2", "space_group": "Pban", "property": "Seebeck coefficient against doping and temperature", "of": {"carriers": "holes"}, "method": {"name": "Boltzmann equation at a constant relaxation time, on HSE06's bands with spin–orbit coupling, as our own script fitted them to its levels and r²SCAN's", "program": "The DFT code and BoltzTraP2 26.3.1", "known_error": "In our only tests with gaps over 1 eV in r²SCAN, on three oxides and TiCoSb, whose gaps reach 2.2 eV, it fell short of all 14 measured coefficients, typically by a third."}, "notes": ["BoltzTraP2 interpolated the bands from 123 k-points that symmetry leaves distinct, and misses further points near the edges by about 3 meV.", "Each mass is that of one parabolic band with as many holes and the same conductivity or Seebeck coefficient.", "While one sign of carrier conducts, the coefficient depends on how the relaxation time changes with energy, and not on its length. The second set of values has scattering in proportion to the density of states, which in doped crystals missed measurements by more, nearly always falling short, and sometimes had the wrong sign.", "The highest power factor is sought among the dopings of 10¹⁷ to 10²¹ per cm³ that give the coefficient the carriers' own sign, and leave the Fermi level within 0.5 eV of the gap.", "Doping only moves the Fermi level in the static crystal's bands, which is crude at 10²¹ per cm³. Phonon drag and polarons are left out, and whether the crystal can be so doped or so heated isn't calculated.", "The remaining notes are on the crystal's structure and ground state.", "The gap in r²SCAN+rVV10 is typically 20 to 30% too narrow, by our tests."], "caution": "Some of these results are doubtful; see the notes after them.", "structure": {"origin_choice": 2, "cell": {"a": 11.729, "b": 12.008, "c": 3.721}, "sites": [["N", "4g", 0.0506, 0.25, 0], ["H", "8m", 0.0429, 0.0869, 0.1677], ["H", "8m", 0.1686, 0.5783, 0.1708], ["Cd", "2a", 0.25, 0.25, 0], ["C", "4g", 0.6872, 0.25, 0], ["C", "8m", 0.0079, 0.6585, 0.0904], ["C", "8m", 0.1258, 0.6545, 0.0914], ["Cl", "4j", 0.25, 0.094, 0.5]], "relaxed_in": "r²SCAN+rVV10", "starting_structure": "a measured one from the Crystallography Open Database"}, "values": {"net_doping_per_cm3": [1e+18, 1e+19, 1e+20, 1e+21], "seebeck_coefficient_microvolt_per_K": {"300 K": [649, 450, 248, 22], "600 K": [680, 481, 281, 80], "900 K": [720, 522, 323, 132]}, "seebeck_coefficient_with_scattering_by_density_of_states_microvolt_per_K": {"300 K": [673, 474, 271, -1], "600 K": [676, 477, 275, 42], "900 K": [694, 496, 296, 84]}, "seebeck_coefficient_by_axis_microvolt_per_K": {"a": {"300 K": [638, 439, 239, 103], "600 K": [726, 528, 332, 165], "900 K": [794, 595, 399, 215]}, "b": {"300 K": [635, 437, 237, 127], "600 K": [742, 544, 349, 181], "900 K": [801, 603, 406, 216]}, "c": {"300 K": [650, 451, 248, 18], "600 K": [677, 479, 278, 73], "900 K": [715, 516, 318, 125]}}, "conductivity_over_relaxation_time_1e18_per_ohm_m_s": {"300 K": [0.021, 0.21, 2.1, 16], "600 K": [0.017, 0.17, 1.7, 12], "900 K": [0.012, 0.12, 1.2, 9.1]}, "conductivity_over_relaxation_time_by_axis_1e18_per_ohm_m_s": {"a": {"300 K": [0.0013, 0.013, 0.13, 1.1], "600 K": [0.0012, 0.012, 0.12, 1.2], "900 K": [0.0011, 0.011, 0.11, 1.1]}, "b": {"300 K": [0.0012, 0.012, 0.11, 1.0], "600 K": [0.0012, 0.012, 0.12, 1.3], "900 K": [0.0012, 0.012, 0.12, 1.2]}, "c": {"300 K": [0.06, 0.6, 6.0, 46], "600 K": [0.049, 0.49, 4.8, 34], "900 K": [0.034, 0.34, 3.3, 25]}}, "fermi_level_below_the_valence_band_top_eV": {"300 K": [-0.15, -0.09, -0.03, 0.1], "600 K": [-0.33, -0.21, -0.09, 0.07], "900 K": [-0.54, -0.36, -0.18, 0.03]}, "conductivity_mass_in_electron_masses": {"300 K": [1.4, 1.4, 1.4, 1.8], "600 K": [1.6, 1.7, 1.7, 2.3], "900 K": [2.3, 2.3, 2.4, 3.1]}, "seebeck_mass_in_electron_masses": {"300 K": [3.3, 3.3, 3.1, 0.73], "600 K": [2.1, 2.1, 2.0, 1.4], "900 K": [1.9, 1.9, 1.9, 1.7]}, "highest_power_factor_over_relaxation_time_1e10_W_per_m_K2_s": {"300 K": 14, "600 K": 16, "900 K": 18}, "doping_at_that_power_factor_per_cm3": {"300 K": 2e+20, "600 K": 3e+20, "900 K": 5e+20}, "seebeck_coefficient_at_that_power_factor_microvolt_per_K": {"300 K": 191, "600 K": 192, "900 K": 193}, "gap_of_these_bands_eV": 3.93}, "ground_state": {"method": "r²SCAN+rVV10", "program": "dft", "energy_above_hull_meV_per_atom": 189, "magnetic_order": "none"}, "notes_on_the_results": {"notes": ["The bands are r²SCAN's, corrected by a fit to HSE06's own levels at 46 k-points. Near the edges the fit misses a point that is left out of it by about 16 meV, on average.", "The bands have a gap of 3.93 eV, against a gap of 3.05 eV in r²SCAN with spin–orbit coupling.", "Within 0.3 eV of their top, the valence bands have maxima at Γ (one valley, shared by 2 bands), at the zone-boundary point k = (0.5, 0, 0) (one valley, 0.01 eV lower), at Γ (one valley, 0.13 eV lower), at the zone-boundary point k = (0.5, 0, 0.5) (one valley, shared by 2 bands, 0.26 eV lower) and further off at other points. Here k is in the reciprocal axes of the conventional cell. Near the valence band's top the fit misses one of HSE06's own levels by 59 meV, so a valley there may be only the fit's, and the holes' masses and coefficients may be well off. Valleys with a barrier of under 15 meV between them count as one.", "The values without an axis are for grains of all orientations side by side. It can conduct under 5% as well along a and along b as it does at best, so the coefficient there is of little use."]}, "run_times": {"this_property": ["r²SCAN single point (46 atoms, 20 k-points): 20 s on 4 vCPUs (AMD EPYC).", "r²SCAN single point (46 atoms, 90 k-points): 13 s on 16 vCPUs (AMD EPYC).", "r²SCAN single point with band energies, 2 runs (46 atoms, 20 k-points): 6 s (bands at 8 k-points) and 17 s (bands at 59 k-points) on 16 vCPUs (AMD EPYC).", "r²SCAN+SOC single point with band energies, 6 runs (46 atoms, 20 k-points): from 23 s (bands at 4 k-points) to 2.0 min (bands at 69 k-points) on 16 vCPUs, summing to 4.8 min.", "Gaussian-process model of a hybrid's correction to the bands, 4 runs: 1 s each on 4 vCPUs (AMD EPYC), summing to 4 s.", "HSE06+SOC single point with band energies, 4 runs (46 atoms, 6 k-points, light settings): from 1.9 min to 3.0 min (both of those: bands at 12 k-points) on 32 vCPUs (Intel Xeon), summing to 9.7 min.", "BoltzTraP2, band interpolation and Boltzmann transport (46 atoms, 22 bands, 123 irreducible k-points): 3 s on 4 vCPUs (AMD EPYC).", "BoltzTraP2, band interpolation and search for valleys (46 atoms, 22 bands, 123 irreducible k-points): 2 s on 4 vCPUs (AMD EPYC).", "Together these used 6.6 vCPU-hours."]}}